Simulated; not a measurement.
{"formula": "Ag4SeS", "space_group": "I4_1md", "property": "phonon spectrum", "method": {"name": "harmonic phonons by finite displacements in r²SCAN+rVV10", "program": "Our DFT code for the forces and phonopy 4.13 for the interpolation, with our own scripts for the force constants and sums", "known_error": "In our tests of r²SCAN, 11 of 136 crystals with a measured structure had an imaginary mode, and in 7 crystals whose lowest mode was at 20i to 73i cm⁻¹, VASP's lay within 9 cm⁻¹ of it."}, "notes": ["The force constants are from frozen waves at 4 distinct wavevectors, on a superlattice that is at least 11 Å across.", "The LO–TO splitting is from Born charges and ε∞ found by perturbation theory in our DFT code with r²SCAN.", "The optical frequencies at Γ are without the shift of the longitudinal modes.", "The zone's boundary is listed only where a wave doubles the cell.", "The dispersion's lines are in the reciprocal axes of the conventional cell, and run from Γ up to the wave that doubles the primitive cell. A point with * is interpolated, which is least sure for the lowest branches, and can make a real mode imaginary. At ζ = 0 the longitudinal modes have their shift for that direction.", "A negative frequency is an imaginary one.", "Wavevectors q are in the reciprocal axes of the conventional cell.", "The remaining notes are on the crystal's structure and ground state.", "r²SCAN+rVV10 puts Cu's and Ag's filled d levels too high, so such a compound's gap is typically 0.6 to 1.1 eV too narrow, and can close."], "caution": "Some of these results are doubtful; see the notes after them.", "structure": {"cell": {"a": 5.972, "c": 15.477}, "sites": [["Ag", "8b", 0, 0.2519, 0], ["Ag", "8b", 0, 0.2479, 0.4261], ["Se", "4a", 0, 0, 0.8753], ["S", "4a", 0, 0, 0.3009]], "relaxed_in": "r²SCAN+rVV10", "starting_structure": "a calculated one from the Alexandria database"}, "values": {"has_imaginary_modes": true, "most_imaginary_frequency_cm-1": -41, "most_imaginary_at": "Γ", "highest_frequency_cm-1": 366, "optical_frequencies_at_gamma_cm-1": [-41, -41, -35, -25, -25, -14, 19, 27, 27, 31, 49, 49, 49, 64, 64, 68, 71, 76, 88, 140, 140, 173, 194, 194, 206, 235, 235, 251, 251, 257, 319, 323, 359], "highest_longitudinal_frequency_at_gamma_cm-1": 366, "frequencies_at_zone_boundary_cm-1": {"q = (1/2, 0, 1/2)": [-38, -30, -23, -15, -11, 20, 21, 25, 29, 32, 34, 41, 45, 48, 49, 53, 57, 61, 66, 69, 81, 90, 141, 143, 147, 194, 199, 222, 225, 237, 238, 247, 285, 310, 331, 350], "q = (0, 0, 1)": [-38, -38, -27, -27, -24, -24, 7, 7, 26, 26, 41, 41, 46, 46, 51, 51, 58, 58, 67, 67, 126, 126, 131, 131, 141, 141, 205, 205, 236, 236, 244, 244, 300, 300, 346, 346], "q = (1/2, 1/2, 0)": [-30, -30, -18, -18, 22, 22, 30, 30, 37, 37, 39, 39, 46, 46, 50, 50, 56, 56, 66, 66, 92, 92, 118, 118, 176, 176, 221, 221, 224, 224, 236, 236, 300, 300, 341, 341]}, "dispersion_cm-1": {"(ζ, 0, 0)": {"ζ = 0": [-41, -35, -33, -25, -14, -11, 0, 0, 0, 19, 27, 28, 31, 49, 49, 53, 64, 67, 68, 71, 76, 88, 140, 140, 173, 194, 194, 206, 235, 240, 251, 257, 258, 319, 323, 359], "ζ = 1/2*": [-38, -31, -26, -24, -9, 19, 19, 25, 28, 34, 35, 42, 42, 48, 49, 52, 58, 60, 65, 74, 82, 96, 137, 143, 144, 198, 199, 220, 227, 236, 237, 247, 285, 309, 331, 350], "ζ = 1": [-38, -38, -27, -27, -24, -24, 7, 7, 26, 26, 41, 41, 46, 46, 51, 51, 58, 58, 67, 67, 126, 126, 131, 131, 141, 141, 205, 205, 236, 236, 244, 244, 300, 300, 346, 346]}, "(ζ, ζ, 0)": {"ζ = 0": [-41, -35, -33, -25, -14, -11, 0, 0, 0, 19, 27, 28, 31, 49, 49, 53, 64, 67, 68, 71, 76, 88, 140, 140, 173, 194, 194, 206, 235, 240, 251, 257, 258, 319, 323, 359], "ζ = 1/4*": [-34, -32, -21, -18, -12, 10, 14, 22, 23, 32, 35, 39, 43, 46, 49, 60, 60, 62, 65, 70, 81, 82, 126, 151, 151, 204, 204, 213, 217, 235, 244, 251, 277, 314, 327, 353], "ζ = 1/2": [-30, -30, -18, -18, 22, 22, 30, 30, 37, 37, 39, 39, 46, 46, 50, 50, 56, 56, 66, 66, 92, 92, 118, 118, 176, 176, 221, 221, 224, 224, 236, 236, 300, 300, 341, 341]}, "(0, 0, ζ)": {"ζ = 0": [-41, -41, -35, -25, -25, -14, 0, 0, 0, 19, 27, 27, 31, 49, 49, 49, 64, 64, 68, 72, 76, 88, 140, 140, 173, 194, 194, 206, 235, 235, 251, 251, 257, 322, 323, 366], "ζ = 1/2*": [-40, -40, -32, -24, -24, -19, 5, 5, 26, 26, 34, 40, 47, 47, 47, 47, 58, 58, 65, 74, 86, 97, 140, 140, 159, 179, 199, 199, 235, 235, 248, 248, 275, 316, 331, 360], "ζ = 1": [-38, -38, -27, -27, -24, -24, 7, 7, 26, 26, 41, 41, 46, 46, 51, 51, 58, 58, 67, 67, 126, 126, 131, 131, 141, 141, 205, 205, 236, 236, 244, 244, 300, 300, 346, 346]}}, "density_of_states": {"bin_width_cm-1": 20, "percent_of_modes": [5, 13, 16, 9, 3, 2, 3, 3, 2, 2, 5, 7, 4, 1, 2, 3, 3, 3, 0], "percent_imaginary": 13.5}, "mean_frequency_cm-1": null, "zero_point_energy_meV_per_atom": null, "vibrational_entropy_J_per_K_mol_atoms": null, "isochoric_heat_capacity_J_per_K_mol_atoms": null}, "ground_state": {"method": "r²SCAN+rVV10", "program": "our DFT code", "energy_above_hull_meV_per_atom": 125, "magnetic_order": "none"}, "notes_on_the_results": {"notes": ["There are imaginary modes at 4 of the 4 wavevectors that were calculated. The lowest calculated mode is 41i cm⁻¹ at Γ. It has 71% of its kinetic energy on Ag and 27% on Se. So the crystal would distort at 0 K, unless zero-point motion prevents it. Heat can make such a structure stable, which harmonic phonons can't show.", "The sums over the modes don't count as values, since they need every mode to be real. With every imaginary mode, which is 13.5% of all, taken as a real one of the same size, the sums over the zone give a mean frequency of 117 cm⁻¹, a zero-point energy of 21.7 meV per atom, and at 298 K an entropy of 51.1 and a heat capacity of 23.9 J/(K·mol of atoms).", "The remaining notes are on the crystal's structure and ground state.", "The crystal's relaxation moved far from the starting structure.", "Another structure of this formula, one from OQMD in space group P2, lies 88 meV per atom below the crystal."]}, "run_times": {"this_property": ["Our DFT code, r²SCAN+rVV10 single point (12 atoms, 256 k-points): 50 s on 4 vCPUs (Intel Xeon).", "Our DFT code, r²SCAN+rVV10 single point, 49 runs: from 21 s (12 atoms, 256 k-points) to 2.8 min (24 atoms, 128 k-points) on 16 vCPUs, summing to 66 min.", "Our DFT code, r²SCAN DFPT permittivity and Born charges with their ground state (12 atoms, 147 k-points, further k-points of its own for the field's response): 86 s on 16 vCPUs (Intel Xeon).", "phonopy, phonon spectrum and thermal properties from given force constants (12 atoms): 4 s on 4 vCPUs (AMD EPYC).", "phonopy, phonon density of states from given force constants (12 atoms): 3 s on 4 vCPUs (AMD EPYC).", "phonopy, phonon dispersion from given force constants (12 atoms): 2 s on 4 vCPUs (AMD EPYC).", "Together these used 18 vCPU-hours."]}}